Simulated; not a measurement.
{"material": "amorphous Sb₃₇Ge₂₃Te₄₀", "family": "selector and phase-change alloys", "design": {"base": "Te", "second": "Sb", "second_percent": 37, "third": "Ge", "third_percent": 23, "fourth": null, "fourth_percent": 0}, "nominal_atomic_percent": {"Ge": 23.0, "Sb": 37.0, "Te": 40.0}, "method": "A learned potential (a NEP) cooled 6 melts of about 99 atoms (starting temperature 1200 K) at 0.7 K/ps, under 0.3 GPa, and another, PET-MAD, annealed them. r²SCAN+rVV10 then relaxed each glass's atoms and volume at 0 K. The melts were cooled under a load, which was chosen to bring six trial glasses near their measured densities. So fast a quench leaves more disorder than a real glass has, and the composition may really crystallise or unmix. The cells were relaxed in r²SCAN+rVV10 at one k-point, without spin, first by VASP and then more tightly by our DFT code, which moved a cell's atoms by up to 1.23 Å. The density, the neighbours, the spectrum and HSE06's levels are our DFT code's, of the cells as it left them. The moduli, the formation energy and any dielectric constant are VASP's, of the cells as VASP had left them. A cell counts as relaxed if no force is over 0.15 eV/Å. A learned potential proposes how the ions follow a strain or a field, and directions in which it slides are pinned. That can leave one cell's modulus a fifth too high. The moduli are Voigt's averages, an upper bound. Neighbours are counted within 0.4 Å of the sum of their covalent radii but not across four-membered rings, and their means are over the atoms. The mean bond length averages each kind of bond's median. The formation energy is from the elements' crystals and molecules, whose runs had their own cutoff and k-meshes, with no correction. The electrons' responses are plain r²SCAN's. The spectrum is our DFT code's, of independent electrons on a 2×2×2 mesh, with the empty bands raised by HSE06's shift. Tauc's line is fitted where α is 100,000 to 400,000 per cm. The index is at 1550 nm, from that spectrum alone. The index leaves out the defects' absorption, below the Tauc gap or under 0.25 eV in r²SCAN. A nearly gapless cell's index can be a fifth from the others'. The gap between a cell's HSE06 levels is left out where its gap at Γ in r²SCAN+rVV10 is under 0.25 eV, as such a cell may have a lower state with spin. In plain r²SCAN the mean gap of the cells whose HSE06 gaps are given is 0.36 eV at Γ, but 0.11 eV on the spectrum's mesh, so a gap at Γ can overstate a cell's band gap.", "check_against_measurements": {"summary": "Against measurements on chalcogenide films and glasses, this method's mean error, and its root-mean-square error in a change, were: density 3% low and 4% (32 cases, and 1 with no value); Young's modulus 14% low and 20% (32 cases); index 7% high and 11% (18 cases); dielectric constant κ 4% high and 24% (8 cases, and 2 with no value); Tauc gap 22% low and 29% (27 cases). Over amorphous materials of all sorts, they were 1% high and 2% for 50 bond lengths, and 1% high and 13% for 53 coordination numbers. Between like materials the Tauc gap did no better than predicting no change. There were too few cases to judge dielectric constant κ. No formation energy or thermal conductivity was compared. The check didn't have our DFT code's relaxation, spectra and levels, so the errors with those are untested.", "properties": {"density": {"bar": "met", "least_change_taken_as_resolved": "10%"}, "Young's modulus": {"bar": "missed, with an error in a change of 20%, against a bar of 13% and 44% for predicting no change", "least_change_taken_as_resolved": "22%"}, "refractive index": {"bar": "missed, with an error in a change of 11%, against a bar of 3.5% and 22% for predicting no change", "least_change_taken_as_resolved": "13%"}, "mean bond length": {"bar": "missed, with an error in a change of 2.7% among films, against a bar of 2% and 22% for predicting no change", "least_change_taken_as_resolved": "4%"}, "mean coordination number": {"bar": "missed, with an error in a change of 13% (15% among films), against a bar of 10% and 69% for predicting no change", "least_change_taken_as_resolved": "17%"}}, "failed": {"Tauc gap, between like materials": "an error in a change of 29%, against a bar of 9% and 24% for predicting no change"}}, "density_g_per_cm3": {"mean": 5.812, "standard_error": 0.012, "cells": 6}, "youngs_modulus_gpa": null, "refractive_index": {"mean": 5.293, "standard_error": 0.051, "cells": 6}, "tauc_gap_ev": {"mean": 0.335, "standard_error": 0.062, "cells": 6}, "mean_coordination": {"mean": 2.924, "standard_error": 0.006, "cells": 6}, "mean_bond_length_angstrom": {"mean": 2.775, "standard_error": 0.003, "cells": 6}, "formation_energy_ev_per_atom": {"mean": 0.068, "standard_error": 0.003, "cells": 6}, "reuss_lower_bound_on_youngs_modulus_gpa": null, "neighbours": {"Ge": {"Ge": {"number": 0.788, "median_distance_angstrom": 2.514}, "Sb": {"number": 0.978, "median_distance_angstrom": 2.704}, "Te": {"number": 1.905, "median_distance_angstrom": 2.671}}, "Sb": {"Ge": {"number": 0.609, "median_distance_angstrom": 2.704}, "Sb": {"number": 1.336, "median_distance_angstrom": 2.92}, "Te": {"number": 1.245, "median_distance_angstrom": 2.883}}, "Te": {"Ge": {"number": 1.097, "median_distance_angstrom": 2.671}, "Sb": {"number": 1.151, "median_distance_angstrom": 2.883}}}, "spectrum": {"note": "Near and below the gap it includes the defect states that so fast a quench leaves. There one cell's transition can dominate, and so coarse a mesh can exaggerate it. Points that those lowest transitions dominate are left out.", "photon_energy_ev": [0.8, 1.3, 1.8, 2.3, 2.8, 3.3], "epsilon_2": [13.049, 17.663, 21.453, 21.981, 20.854, 18.048]}, "each_cells_hse06_gap_between_levels_at_gamma_ev": [0.672, null, 0.495, 0.594, 0.408, 0.463], "hse06_shift_of_the_spectrum_ev": 0.215, "each_cells_refractive_index": [5.391, 5.384, 5.276, 5.284, 5.069, 5.414], "notes_on_the_results": {"why_null": "Values of youngs_modulus_gpa and reuss_lower_bound_on_youngs_modulus_gpa that aren't known to be sound are left out.", "remarks": ["Cell 1 gave no response to a field. As VASP had left it, its gap in r²SCAN is under 0.25 eV, which is too narrow for a finite field.", "Cell 2 gave no response to a field. As VASP had left it, its gap in r²SCAN is under 0.25 eV, which is too narrow for a finite field.", "Cell 3 gave no response to a field. As VASP had left it, its gap in r²SCAN is under 0.25 eV, which is too narrow for a finite field.", "Cell 4 gave no response to a field. The electrons didn't reach self-consistency.", "HSE06's highest filled and lowest empty levels at Γ may be a defect's.", "HSE06's shift is how much further apart it puts the six levels on each side of the gap, on average, than r²SCAN does.", "Tauc's line is fitted to the cells' mean r²SCAN spectrum of independent electrons, raised by HSE06's shift, where α is 100,000 to 400,000 cm⁻¹.", "The cells that have a spectrum have a mean density of 5.812 g/cm³.", "These cells' mean spectrum absorbs at the index's wavelength (α is about 100,000 cm⁻¹), so that figure is the real part."]}, "run_times": ["melt and quench on a learned NEP in LAMMPS, and an anneal on PET-MAD-S 1.6, 6 runs (97 to 102 atoms): 704 to 1,115 s each on 4 vCPUs (AMD EPYC, Intel Xeon).", "r²SCAN+rVV10 relaxation in our DFT code, 6 runs (97 to 102 atoms): 66 to 179 s each on 8 vCPUs (AMD EPYC).", "r²SCAN optical spectrum and HSE06 levels in our DFT code, 6 runs (97 to 102 atoms): 117 to 207 s each on 16 vCPUs (AMD EPYC, Intel Xeon)."]}